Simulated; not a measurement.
{"material": "amorphous SiO₂/largely crystalline HfO₂ with an oxide layer of Po, at 3.6×10¹⁴ cations/cm²", "family": "thinner and thicker dipole layers between amorphous silica and largely crystalline hafnia", "design": {"dopant": "Po", "codopant": null, "share": 50, "cations": 4}, "added_cations_1e14_per_cm2": {"Po": 3.63}, "method": "Learned potentials made this structure. NEP89 quenched the two films, and PET-MAD relaxed them, and then, with every mass set to 25 u, melted the middle of the stack at 5000 K, held it at 3200 K for 4.5 ps, cooled it to 1400 K in 9 ps and then to 100 K, and relaxed it. r²SCAN at 500 eV (PAW, Γ point, dipole correction) then relaxed it for up to 12 steps, towards 0.12 eV/Å. Atoms tagged 0 stayed where the potentials put them, and those tagged 2 moved as one body. The undoped stacks' and crystalline oxides' values were calculated beforehand in the DFT code, with the same PAW files. A threshold shift is the vacuum step of a blank, which is the same stack with a layer of HfO₂, less this stack's. The blank's layer has as many cations as this one. What HSE06 adds to the blank is taken from a blank with eight. No cell was tested for whether bonds still join the silica to the hafnia.", "check_against_measurements": "At this dose the method failed its check. With La, Al and Y, mean shifts from the blank were 0.165 V off, where predicting no shift gives 0.166, though the three came out in the measured order. From the stack with no layer, which wasn't the check's zero, they were 0.05 V off. The measured values were interpolated or scaled from other doses, and the other elements and quantities are unchecked at this one. No measured shift was compared for Po.", "limits": "There is no silicon channel, gate metal or fixed charge, and the layer was put at the interface by hand. The potentials have no explicit long-range electrostatics. PET-MAD's energies favour large dipoles more than r²SCAN's do, so it probably exaggerates differences between layers. The slab's free faces can set its gap. The melt's height is fixed by an assumed volume for each oxide, which the added thickness mostly repeats.", "note": "This is one small glass. Its step scatters from glass to glass by 0.6 to 1.2 V, depending on the layer, so only the mean of many is a prediction. A state's shares are as the DFT code divides it among the atoms, and another division would give other shares.", "zero_of_the_shifts": "The blank only adds HfO₂ to HfO₂, which should shift nothing, yet its vacuum step lies 0.21 ± 0.05 V from that of the stack with no layer, for an unknown cause. So the zero of these shifts is unsure by about that much, and those from the blank were mostly more negative than the measured ones.", "threshold_shift_of_all_cells_V": {"mean": -0.795, "standard_error": 0.072, "cells": 125, "mean_from_the_stack_with_no_layer": -0.567}, "r2SCAN": {"vacuum_step_hafnia_less_silica_eV": -0.832, "slab_gap_eV": 3.505, "highest_filled_state_shares": {"O": 0.93, "Si": 0.0, "Hf": 0.05, "Po": 0.02}, "lowest_empty_state_shares": {"O": 0.47, "Si": 0.05, "Hf": 0.0, "Po": 0.48}, "threshold_shift_V": 0.506, "largest_force_left_eV_per_angstrom": 0.104, "dopants": {"Po": {"effective_coordination_number": 4.11, "oxygen_bond_angstrom": 2.107, "share_of_its_oxygens_on_Si": 0.56, "share_of_its_oxygens_on_Hf": 0.56}}, "Si_O_Si_bridges": 39, "oxygens_on_one_Si": 18, "O_O_bonds": 0}, "structure_from_the_learned_potentials": {"cell_angstrom": [10.5, 10.5, 29.0], "elements": "O Si O O O O Si O O O Si O O O Si O O Si O Si O Si O O O Si O Si Si O Si Si O O O O Si O O O O O Si O O O O O Si Si Si Si O O O O O O O O Si O O Si Si Si O O Si O Si O Hf O O O Hf Hf Hf O O O Hf Hf O O O Hf Hf O O Hf O O O O Hf O O Hf Hf Hf O O O O O O Hf O Hf O O O O O Hf O Hf Hf O Hf O Hf O O O O O O Hf O Hf O O O O O Hf Hf O O O O O Po Po O O O O Po Po O O O", "tags": "101011110110010110111010100010111101110000100001001010100100000101101100222222211122122112121111122112221122211121212121212121212211221212111211111111111111", "positions_angstrom": [[6.011, 1.558, 16.156], [9.276, 6.598, 9.203], [2.719, 0.491, 11.64], [2.996, 5.014, 5.486], [6.63, 2.989, 11.199], [6.453, 0.022, 13.957], [6.138, 6.906, 13.39], [5.593, 5.316, 15.874], [1.563, 6.036, 7.217], [9.505, 5.702, 10.604], [9.7, 3.412, 13.338], [9.256, 2.443, 7.771], [2.486, 1.594, 9.211], [6.274, 8.083, 18.489], [8.118, 1.306, 7.66], [8.409, 3.859, 14.19], [1.695, 6.095, 15.668], [5.619, 5.34, 8.757], [4.955, 1.143, 10.468], [3.426, 0.639, 10.177], [6.055, 5.389, 12.721], [3.418, 9.474, 7.74], [9.616, 5.848, 15.667], [8.483, 7.932, 8.685], [0.012, 9.976, 15.14], [4.455, 5.193, 6.189], [5.246, 6.572, 5.827], [1.819, 4.564, 6.554], [6.002, 9.395, 17.596], [4.248, 5.209, 7.847], [10.074, 1.057, 15.07], [0.146, 4.415, 10.607], [1.376, 9.632, 19.924], [0.438, 4.466, 13.836], [0.328, 7.123, 9.15], [6.414, 8.272, 12.455], [6.986, 0.516, 15.473], [1.586, 4.785, 11.251], [0.644, 3.569, 9.058], [4.739, 2.2, 7.903], [10.146, 8.079, 6.776], [4.772, 8.794, 7.164], [7.201, 9.695, 12.689], [6.522, 4.073, 8.238], [7.016, 1.912, 6.626], [3.622, 9.763, 9.343], [6.17, 6.789, 8.285], [7.026, 9.571, 16.298], [5.922, 2.996, 7.147], [5.887, 7.631, 6.912], [6.548, 1.47, 10.516], [8.675, 8.676, 7.259], [10.194, 1.88, 13.656], [8.685, 10.321, 7.308], [9.844, 3.453, 11.698], [0.257, 4.085, 6.45], [2.465, 3.141, 7.075], [8.701, 9.342, 13.158], [2.119, 8.528, 7.593], [7.323, 1.287, 9.074], [10.026, 3.853, 7.904], [3.101, 0.407, 7.007], [5.366, 3.873, 5.887], [3.315, 0.012, 16.663], [0.922, 7.451, 7.656], [5.678, 4.316, 11.542], [4.163, 3.765, 11.522], [9.201, 5.213, 8.304], [0.418, 5.861, 14.695], [5.663, 5.374, 10.321], [3.167, 1.871, 7.755], [7.318, 8.254, 6.422], [9.711, 2.332, 21.984], [8.356, 9.336, 23.445], [3.105, 5.831, 23.455], [8.355, 5.831, 23.446], [9.724, 5.83, 21.978], [7.054, 4.079, 23.084], [9.723, 9.333, 21.976], [9.501, 5.827, 19.732], [1.688, 2.198, 19.422], [4.051, 9.308, 19.793], [1.809, 7.581, 23.084], [7.06, 7.582, 23.076], [4.314, 5.865, 19.832], [8.297, 0.596, 21.494], [5.906, 2.334, 23.512], [0.234, 2.463, 17.981], [0.257, 9.372, 18.356], [3.047, 4.074, 21.503], [4.735, 7.293, 14.136], [1.801, 0.584, 23.092], [0.451, 1.913, 16.099], [1.578, 7.767, 18.031], [9.523, 7.881, 17.778], [8.471, 1.076, 15.389], [5.563, 2.313, 18.035], [0.653, 2.332, 23.514], [5.576, 4.079, 21.7], [8.136, 4.075, 19.308], [2.92, 3.95, 19.359], [4.471, 5.832, 21.982], [0.328, 4.079, 21.701], [5.916, 5.837, 23.504], [6.879, 3.899, 17.546], [9.475, 2.387, 19.841], [3.06, 7.584, 21.5], [5.575, 0.586, 21.7], [4.459, 2.333, 21.991], [7.593, 6.291, 17.351], [2.864, 0.517, 19.459], [6.929, 5.684, 19.681], [5.917, 9.33, 23.506], [1.966, 10.28, 17.54], [5.586, 7.583, 21.688], [1.832, 5.781, 19.573], [7.054, 0.584, 23.083], [9.429, 3.942, 17.734], [4.471, 9.333, 21.984], [8.212, 0.724, 19.449], [3.097, 2.335, 23.472], [3.815, 6.096, 15.416], [8.298, 4.073, 21.496], [7.672, 5.046, 15.766], [0.664, 5.835, 23.508], [9.664, 0.607, 18.036], [3.105, 9.335, 23.456], [4.241, 2.229, 19.871], [0.327, 0.586, 21.701], [3.046, 0.595, 21.505], [5.645, 5.711, 18.042], [3.796, 1.265, 17.581], [1.802, 4.079, 23.091], [8.348, 2.334, 23.463], [2.916, 0.039, 15.103], [0.338, 7.582, 21.691], [3.3, 4.816, 13.978], [8.311, 7.584, 21.49], [3.146, 7.492, 19.303], [8.132, 7.356, 19.184], [9.044, 9.305, 19.805], [0.663, 9.329, 23.507], [4.151, 2.045, 13.615], [6.973, 2.384, 19.529], [7.152, 0.269, 11.479], [9.218, 8.305, 14.884], [2.551, 3.519, 12.696], [1.618, 4.025, 17.746], [7.406, 6.743, 14.41], [0.143, 7.241, 13.821], [3.961, 6.755, 17.424], [0.514, 5.902, 17.929], [3.986, 0.148, 13.342], [4.405, 4.004, 18.009], [4.511, 9.419, 16.918], [6.404, 0.2, 18.508]]}, "structure_after_r2SCAN": {"cell_angstrom": [10.5, 10.5, 29.0], "elements": "O Si O O O O Si O O O Si O O O Si O O Si O Si O Si O O O Si O Si Si O Si Si O O O O Si O O O O O Si O O O O O Si Si Si Si O O O O O O O O Si O O Si Si Si O O Si O Si O Hf O O O Hf Hf Hf O O O Hf Hf O O O Hf Hf O O Hf O O O O Hf O O Hf Hf Hf O O O O O O Hf O Hf O O O O O Hf O Hf Hf O Hf O Hf O O O O O O Hf O Hf O O O O O Hf Hf O O O O O Po Po O O O O Po Po O O O", "tags": "101011110110010110111010100010111101110000100001001010100100000101101100222222211122122112121111122112221122211121212121212121212211221212111211111111111111", "positions_angstrom": [[6.095, 1.281, 15.966], [9.276, 6.598, 9.203], [2.692, 0.451, 11.619], [2.996, 5.014, 5.486], [6.659, 2.874, 11.188], [6.495, -0.24, 13.801], [6.178, 6.732, 13.295], [5.634, 5.1, 15.696], [1.563, 6.036, 7.217], [9.52, 5.688, 10.598], [9.749, 3.173, 13.204], [9.256, 2.443, 7.771], [2.486, 1.594, 9.211], [6.34, 7.778, 18.244], [8.118, 1.306, 7.66], [8.45, 3.593, 14.043], [1.741, 5.862, 15.499], [5.619, 5.34, 8.757], [4.948, 1.069, 10.498], [3.405, 0.624, 10.172], [6.076, 5.191, 12.702], [3.418, 9.474, 7.74], [9.662, 5.615, 15.487], [8.483, 7.932, 8.685], [0.104, 9.697, 14.865], [4.455, 5.193, 6.189], [5.246, 6.572, 5.827], [1.819, 4.564, 6.554], [6.059, 9.104, 17.378], [4.248, 5.209, 7.847], [10.16, 0.769, 14.835], [0.152, 4.395, 10.579], [1.43, 9.32, 19.696], [0.501, 4.176, 13.743], [0.328, 7.123, 9.15], [6.44, 8.045, 12.283], [7.07, 0.237, 15.297], [1.583, 4.741, 11.244], [0.644, 3.569, 9.058], [4.739, 2.2, 7.903], [10.146, 8.079, 6.776], [4.772, 8.794, 7.164], [7.236, 9.46, 12.525], [6.522, 4.073, 8.238], [7.016, 1.912, 6.626], [3.622, 9.763, 9.343], [6.17, 6.789, 8.285], [7.118, 9.288, 16.103], [5.922, 2.996, 7.147], [5.887, 7.631, 6.912], [6.55, 1.37, 10.505], [8.675, 8.676, 7.259], [10.25, 1.629, 13.433], [8.685, 10.321, 7.308], [9.858, 3.341, 11.574], [0.257, 4.085, 6.45], [2.465, 3.141, 7.075], [8.734, 9.079, 12.957], [2.119, 8.528, 7.593], [7.323, 1.287, 9.074], [10.026, 3.853, 7.904], [3.101, 0.407, 7.007], [5.366, 3.873, 5.887], [3.375, -0.271, 16.434], [0.922, 7.451, 7.656], [5.69, 4.192, 11.476], [4.174, 3.657, 11.342], [9.201, 5.213, 8.304], [0.471, 5.612, 14.532], [5.715, 5.334, 10.32], [3.167, 1.871, 7.755], [7.318, 8.254, 6.422], [9.76, 2.016, 21.757], [8.405, 9.02, 23.217], [3.154, 5.516, 23.227], [8.405, 5.515, 23.219], [9.773, 5.515, 21.75], [7.104, 3.763, 22.856], [9.773, 9.017, 21.748], [9.555, 5.526, 19.497], [1.73, 1.87, 19.182], [4.108, 8.993, 19.545], [1.858, 7.266, 22.857], [7.11, 7.266, 22.848], [4.351, 5.576, 19.613], [8.346, 0.28, 21.267], [5.955, 2.018, 23.285], [0.275, 2.167, 17.754], [0.313, 9.072, 18.128], [3.097, 3.758, 21.276], [4.785, 7.152, 14.032], [1.85, 0.268, 22.864], [0.53, 1.62, 15.871], [1.585, 7.444, 17.84], [9.56, 7.597, 17.545], [8.557, 0.773, 15.152], [5.602, 2.033, 17.836], [0.703, 2.016, 23.286], [5.626, 3.764, 21.472], [8.176, 3.786, 19.087], [2.938, 3.642, 19.139], [4.521, 5.516, 21.754], [0.377, 3.764, 21.474], [5.965, 5.521, 23.277], [6.899, 3.622, 17.335], [9.525, 2.085, 19.602], [3.109, 7.268, 21.273], [5.624, 0.27, 21.472], [4.508, 2.017, 21.764], [7.682, 5.972, 17.197], [2.921, 0.197, 19.238], [6.968, 5.389, 19.49], [5.966, 9.015, 23.278], [2.028, 9.953, 17.29], [5.636, 7.268, 21.46], [1.858, 5.456, 19.366], [7.103, 0.269, 22.856], [9.459, 3.644, 17.492], [4.52, 9.018, 21.756], [8.265, 0.425, 19.228], [3.146, 2.019, 23.245], [3.866, 5.901, 15.259], [8.347, 3.757, 21.268], [7.718, 4.786, 15.613], [0.713, 5.52, 23.281], [9.699, 0.304, 17.793], [3.154, 9.019, 23.228], [4.286, 1.92, 19.637], [0.377, 0.27, 21.473], [3.096, 0.28, 21.278], [5.668, 5.432, 17.869], [3.848, 0.973, 17.356], [1.852, 3.763, 22.863], [8.397, 2.018, 23.236], [3.003, -0.188, 14.866], [0.387, 7.267, 21.464], [3.35, 4.662, 13.79], [8.36, 7.268, 21.263], [3.139, 7.189, 19.114], [8.188, 7.073, 18.986], [9.105, 9.005, 19.581], [0.713, 9.013, 23.28], [4.213, 1.947, 13.507], [7.027, 2.086, 19.303], [7.145, 0.088, 11.364], [9.3, 8.041, 14.661], [2.594, 3.382, 12.536], [1.635, 3.733, 17.529], [7.471, 6.577, 14.284], [0.191, 6.956, 13.611], [3.992, 6.508, 17.243], [0.523, 5.593, 17.732], [4.083, 0.068, 13.174], [4.435, 3.723, 17.801], [4.589, 9.147, 16.656], [6.449, -0.103, 18.305]]}, "run_times": ["melt and quench of 2 cells with the learned potential PET-MAD, 64 runs (156 atoms): 1,996 to 5,693 s each on 4 vCPUs (AMD EPYC, Intel Xeon).", "r²SCAN relaxation, 128 runs (156 atoms): 351 to 2,498 s each on 16 vCPUs (AMD EPYC, Intel Xeon).", "HSE06 single point, 4 runs (156 atoms): 860 to 1,402 s each on 16 vCPUs (AMD EPYC, Intel Xeon)."]}